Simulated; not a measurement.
{"formula": "SrNiGe2", "space_group": "Cmcm", "property": "plasma frequency and Fermi velocity", "method": {"name": "r²SCAN", "program": "The DFT code and BoltzTraP2 26.3.1", "known_error": "In our tests on 28 metals, its plasma frequencies missed the measured ones by 13% in the median and were mostly too high, most of all in the magnets Fe and FeSn, at 1.7 and 2.6 times the measured."}, "notes": ["BoltzTraP2 interpolated the bands from 572 irreducible k-points. The sums over the Fermi surface are at 300 K, without spin–orbit coupling. The plasma frequency is Drude's, unscreened. All electrons are taken to have one mean free path λ, which isn't calculated. Correlations that make electrons heavier are left out."], "structure": {"cell": {"a": 4.402, "b": 17.166, "c": 4.179}, "sites": [["Sr", "4c", 0, 0.1077, 0.25], ["Ni", "4c", 0, 0.3178, 0.25], ["Ge", "4c", 0, 0.4565, 0.25], ["Ge", "4c", 0, 0.7492, 0.25]], "relaxed_in": "r²SCAN", "starting_structure": "a calculated one from the Materials Project"}, "values": {"plasma_frequency_eV": 4.49, "rms_fermi_velocity_1e5_m_per_s": 5.41, "resistivity_times_mean_free_path_1e-16_ohm_m2": 14.0, "lowest_plasma_frequency_eV": 3.18, "highest_plasma_frequency_eV": 5.41, "resistivity_times_mean_free_path_along_best_axis_1e-16_ohm_m2": 9.82, "resistivity_times_mean_free_path_along_worst_axis_1e-16_ohm_m2": 25.2}, "ground_state": {"method": "r²SCAN", "program": "dft", "energy_above_hull_meV_per_atom": 0, "magnetic_order": "none"}, "notes_on_the_results": {"notes": ["The plasma frequency is 5.41 eV along c, 4.61 along a and 3.18 along b, with a root mean square of 4.49.", "The resistivity times λ is 9.82 × 10⁻¹⁶ Ω m² along c, 13.7 along a and 25.2 along b, with a harmonic mean of 14.0."]}, "run_times": {"this_property": ["r²SCAN single point with band energies (8 atoms, 270 k-points, bands at 88 k-points): 11 s on 4 vCPUs (AMD EPYC).", "r²SCAN single point with band energies, 4 runs (8 atoms, 270 k-points): from 10 s (bands at 238 k-points) to 23 s (bands at 572 k-points) on 16 vCPUs, summing to 66 s.", "BoltzTraP2, band interpolation and Boltzmann transport, 3 runs (8 atoms, 5 bands): from 5 s (88 irreducible k-points) to 6 s (572 irreducible k-points) on 4 vCPUs (AMD EPYC), summing to 17 s.", "Together these used 19 vCPU-minutes."]}}